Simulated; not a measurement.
{"formula": "Zr2SnSiTe2", "space_group": "P-4m2", "property": "band gap", "method": {"name": "HSE06, without phonons or spin–orbit coupling, but for the values that name the coupling", "program": "dft", "known_error": "In our tests HSE06 closed several narrow gaps, of up to 0.3 eV, and an optical one of 0.75 eV. A zero can also be false where the real crystal has a lower symmetry."}, "notes": ["The calculation keeps the crystal's symmetry, so it could miss a gap that needs orbitals or charges to order, or atoms to pair."], "structure": {"cell": {"a": 3.946, "c": 8.782}, "sites": [["Zr", "2g", 0, 0.5, 0.2531], ["Sn", "1a", 0, 0, 0], ["Si", "1b", 0.5, 0.5, 0], ["Te", "2g", 0, 0.5, 0.6224]], "relaxed_in": "r²SCAN", "starting_structure": "a calculated one from the Open Quantum Materials Database"}, "values": {"band_gap_eV": 0.0, "band_gap_with_spin_orbit_eV": 0.0}, "ground_state": {"method": "r²SCAN", "program": "dft", "energy_above_hull_meV_per_atom": 55, "band_gap_eV": 0.0, "band_gap_with_spin_orbit_eV": 0.0, "magnetic_order": "none"}, "notes_on_the_results": {"notes": ["The valence and conduction bands overlap, by at least 0.35 eV.", "When HSE06 is made self-consistent with spin–orbit coupling, any gap is still under 0.05 eV."]}, "run_times": {"this_property": ["HSE06 single point with band energies (6 atoms, 147 k-points, bands at 11 k-points): 23 s on 16 vCPUs (AMD EPYC).", "HSE06+SOC single point with band energies (6 atoms, 147 k-points, bands at 3 k-points): 2.9 min on 16 vCPUs (AMD EPYC).", "Together these used 53 vCPU-minutes."]}}